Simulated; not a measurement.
{"formula": "BaMnBr5", "space_group": "C2/c", "property": "electric field gradients and quadrupole couplings", "method": {"name": "r²SCAN+U+rVV10 (U = 1.7 eV on Mn)", "program": "dft", "known_error": "In our tests on 74 crystals, none a known magnet or with a U, 83 quadrupole couplings lay typically 10% from the measured ones, but small ones can be far off, and in four salts with nearly degenerate d orbitals Fe's Mössbauer splittings were mostly 1.6 to 3 times too large."}, "notes": ["The gradients are for atoms at rest. Vzz is the tensor's principal value of largest size. A coupling is the size of eQVzz/h, for the isotope's tabulated quadrupole moment Q (Stone, IAEA, INDC(NDS)-0833, 2021). A site's number counts its element's sites in the structure's order.", "The gradients are those of the magnetic state, whose order, uneven filling of the orbitals or slight distortion can give a site a gradient or an asymmetry that the structure's symmetry forbids. Where it makes a site's atoms differ, the largest is given. An NQR line leaves out the hyperfine field of that order, which would split it.", "The remaining notes are on the crystal's structure and ground state.", "In our tests on five chlorides and bromides, the gap in r²SCAN with a U was up to 1.5 eV too narrow.", "r²SCAN+U+rVV10 can choose the wrong magnetic order, or give one to a crystal that really has none."], "caution": "The crystal's structure or ground state is in some doubt; see the notes after the results.", "values": {"sites": {"Ba": {"Vzz_1e21_V_per_m2": 4.31, "asymmetry": 0.34, "isotope": "137Ba", "quadrupole_coupling_size_MHz": 24.6, "highest_NQR_line_MHz": 12.5}, "Mn": {"Vzz_1e21_V_per_m2": 3.15, "asymmetry": 0.13, "isotope": "55Mn", "quadrupole_coupling_size_MHz": 25.1, "highest_NQR_line_MHz": 7.51}, "Br1": {"Vzz_1e21_V_per_m2": -15.0, "asymmetry": 0.78, "Vzz_axis": "at 84° to its shortest bond (to Mn)", "isotope": "79Br", "quadrupole_coupling_size_MHz": 112, "highest_NQR_line_MHz": 61.4}, "Br2": {"Vzz_1e21_V_per_m2": 29.3, "asymmetry": 0.39, "Vzz_axis": "towards a neighbouring Mn", "isotope": "79Br", "quadrupole_coupling_size_MHz": 219, "highest_NQR_line_MHz": 112}, "Br3": {"Vzz_1e21_V_per_m2": 32.1, "asymmetry": 0.31, "Vzz_axis": "towards a neighbouring Mn", "isotope": "79Br", "quadrupole_coupling_size_MHz": 240, "highest_NQR_line_MHz": 122}}}, "structure": {"cell": {"a": 11.544, "b": 6.795, "c": 11.712, "beta": 116.26}, "sites": [["Ba", "4e", 0, 0.4696, 0.25], ["Mn", "4a", 0, 0, 0], ["Br", "4e", 0, 0.9623, 0.25], ["Br", "8f", 0.1246, 0.3071, 0.5468], ["Br", "8f", 0.198, 0.1893, 0.1177]], "relaxed_in": "r²SCAN+U+rVV10 (U = 1.7 eV on Mn)", "starting_structure": "a calculated one from the Alexandria database"}, "ground_state": {"method": "r²SCAN+U+rVV10", "program": "dft", "energy_above_hull_meV_per_atom": 77, "magnetic_order": "antiferromagnetic"}, "notes_on_the_results": {"notes": ["By Löwdin's projections, Br1's p orbital along the axis of Vzz holds 1.91 electrons, and the two across it 1.82 each on average; Br2's p orbital along the axis of Vzz holds 1.65 electrons, and the two across it 1.87 each on average; Br3's p orbital along the axis of Vzz holds 1.63 electrons, and the two across it 1.89 each on average. These counts move charge from anions to cations, so they compare only between sites with like neighbours, and to about 0.03 electron. In our tests such counts followed large changes of a gradient, but not always those of about 10%.", "The remaining notes are on the crystal's structure and ground state.", "The electrons with a U may settle in several states, and this is the lowest that a search found in this cell."]}, "run_times": {"this_property": ["r²SCAN+U+rVV10 single point with electric field gradients (28 atoms, 54 k-points, spin-polarised): 54 s on 16 vCPUs (Intel Xeon).", "r²SCAN+U+rVV10 single point (28 atoms, 54 k-points, spin-polarised): 58 s on 16 vCPUs (AMD EPYC).", "Together these used 30 vCPU-minutes."]}}